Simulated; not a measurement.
{"formula": "Ce6Mg23Ge", "space_group": "Fm-3m", "property": "plasma frequency and Fermi velocity", "method": {"name": "r²SCAN", "program": "The DFT code and BoltzTraP2 26.3.1", "known_error": "In our tests on 28 metals, its plasma frequencies missed the measured ones by 13% in the median and were mostly too high, most of all in the magnets Fe and FeSn, at 1.7 and 2.6 times the measured."}, "notes": ["BoltzTraP2 interpolated the bands from 3610 irreducible k-points. The sums over the Fermi surface are at 300 K, without spin–orbit coupling. The plasma frequency is Drude's, unscreened. All electrons are taken to have one mean free path λ, which isn't calculated. Correlations that make electrons heavier are left out.", "These are the figures of the magnetic order that is given, and can change much with that order.", "Where Ce's 4f states lie at the Fermi level, their correlation can make the real velocity and plasma frequency far lower.", "The remaining notes are on the crystal's structure and ground state.", "r²SCAN leaves the 4f electron of trivalent Ce at the Fermi level, which can make an insulator a metal. A partly filled 4f shell has several states in r²SCAN, and a calculation can end in one that is up to 0.1 eV per atom above the lowest.", "r²SCAN can give a metal moments that are too large, or that the real one lacks, and can choose the wrong order."], "caution": "The crystal's structure or ground state is in some doubt; see the notes after the results.", "structure": {"cell": {"a": 14.582}, "sites": [["Ce", "24e", 0.2947, 0, 0], ["Mg", "4a", 0, 0, 0], ["Mg", "24d", 0, 0.25, 0.25], ["Mg", "32f", 0.1222, 0.1222, 0.1222], ["Mg", "32f", 0.3284, 0.3284, 0.3284], ["Ge", "4b", 0.5, 0.5, 0.5]], "relaxed_in": "r²SCAN", "starting_structure": "a measured one from the Crystallography Open Database"}, "values": {"plasma_frequency_eV": 2.03, "rms_fermi_velocity_1e5_m_per_s": 2.37, "resistivity_times_mean_free_path_1e-16_ohm_m2": 32.1, "spin_polarisation_of_current_percent": 5}, "ground_state": {"method": "r²SCAN", "program": "dft", "energy_above_hull_meV_per_atom": 0, "magnetic_order": "ferrimagnetic", "kind_of_order_is_decided_in_this_method": false}, "notes_on_the_results": {"notes": ["The mean plasma frequency is 1.47 eV for the majority spin and 1.40 eV for the minority spin, which add in squares. In these sums the two spins have 0.38 and 0.35 states per eV and atom, with root-mean-square velocities of 2.38 and 2.36 × 10⁵ m/s. With one relaxation time, the current's spin polarisation is 5%, in favour of the majority spin.", "The remaining notes are on the crystal's structure and ground state.", "The magnetic order is undecided, since the lowest states are too close to rank with confidence."]}, "run_times": {"this_property": ["r²SCAN single point with band energies, 22 runs (30 atoms, 128 k-points, spin-polarised): from 4.0 min (bands at 40 k-points) to 13 min (bands at 451 k-points) on 16 vCPUs (AMD EPYC), summing to 3.2 h.", "BoltzTraP2, band interpolation and Boltzmann transport, 6 runs (30 atoms): from 6 s (31 bands, 18 irreducible k-points) to 24 s (32 bands, 1,330 irreducible k-points) on 4 vCPUs (AMD EPYC), summing to 64 s.", "BoltzTraP2, band interpolation and Boltzmann transport (30 atoms, 32 bands, 3,610 irreducible k-points): 95 s on 32 vCPUs (AMD EPYC).", "Together these used 53 vCPU-hours."]}}